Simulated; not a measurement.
{"formula": "Rb3AgF8", "space_group": "P6_3mc", "property": "magnetic ground state among collinear orders", "method": {"name": "r²SCAN", "program": "dft", "known_error": "On oxides and halides that come out as metals without a U in our tests, it told rightly whether a magnet has a net moment or is an antiferromagnet in 25 of 44, and gave moments to 32 of 38 that have no magnetic order. Its competing phases and elements may have used any of our builds. Put on one zero, their energies agreed within 0.13 meV per atom in nine of ten, but about one magnetic run in fifty ended in another state."}, "notes": ["The moments are spins alone, and a site's is that within a sphere whose radius is about 0.4 of its atom's shortest bond.", "A label such as F1 counts that element's sites, in the structure's order.", "The polarisation is averaged over about 0.1 eV, and is negative since it favours the spin of the negative moments.", "Without a U, r²SCAN can turn an insulating oxide or halide with moments into a metal.", "r²SCAN can give a metal moments that are too large, or that the real one lacks, and can choose the wrong order."], "caution": "Some of these results are doubtful; see the notes after them.", "structure": {"cell": {"a": 8.306, "c": 7.196}, "sites": [["Rb", "6c", 0.1546, 0.8454, 0], ["Ag", "2b", "1/3", "2/3", 0.4641], ["F", "2a", 0, 0, 0.2532], ["F", "2b", "1/3", "2/3", 0.949], ["F", "6c", 0.2201, 0.7799, 0.6088], ["F", "6c", 0.4443, 0.5557, 0.3139]], "relaxed_in": "r²SCAN", "starting_structure": "a calculated one from the Alexandria database"}, "values": {"magnetic_order": "ferrimagnetic", "kind_of_order_is_decided_in_this_method": false, "net_moment_μB_per_formula_unit": 0.0, "site_moments_μB": {"Ag": -0.15, "F1": 0.04, "F2": 0.32, "F3": [0.01, -0.05], "F4": [0.01, -0.06]}, "spin_polarisation_at_fermi_level_percent": -100, "whole_band_gap_of_the_insulating_spin_eV": 0.74, "list_of_orders": [{"order": "parallel spins on F2", "energy_meV_per_magnetic_atom": 0}, {"order": "spins opposed in half of the F2–F2 pairs at 6.00 Å", "energy_meV_per_magnetic_atom": 3.4}, {"order": "spins opposed in all of the F2–F2 pairs at 6.00 Å", "energy_meV_per_magnetic_atom": 5.4}, {"order": "spins opposed in 2/3 of the F2–F2 pairs at 6.00 Å", "energy_meV_per_magnetic_atom": 6.1}]}, "ground_state": {"method": "r²SCAN", "program": "dft", "energy_above_hull_meV_per_atom": 68}, "notes_on_the_results": {"notes": ["Another order lies about as low in the rougher runs, and the net moment is small, so the kind of order isn't decided.", "By their coarse meshes of k-points, the list's energies can be several meV off.", "The sites' moments are cancelled by an opposed spin that is spread over the other atoms and between them.", "This is the lowest state found from six collinear starts. The list's distances and energies, per magnetic atom, are from rougher runs with fewer k-points, on the structure to which parallel spins first relaxed. With the two compared states relaxed and with the full k-points, the best other state whose large spins aren't parallel (spins opposed in 1/3 of the pairs at 6.00 Å) lies 4.5 meV per magnetic atom higher. The list leaves out further states, from +9.8 up. The atoms that count as magnetic here are 1/8 of the F.", "Parallel spins gain 12.2 meV per magnetic atom by a distortion that changes the crystal's symmetry, to which an opposed order led, and the comparison allows for that.", "A distortion to a lower symmetry strains the crystal by up to 0.3% and shifts atoms by up to 0.06 Å, which is averaged out in the structure that is given.", "It is a half-metal, with its gap in the spin of the positive moments."]}}